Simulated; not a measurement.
{"formula": "NiGe", "space_group": "Pnma", "property": "thermal expansion", "method": {"name": "the quasi-harmonic approximation to first order (Grüneisen's relation), by finite displacements in r²SCAN", "program": "The DFT code for the forces and stresses, with our own scripts for the phonons and their sums", "known_error": "In our test of r²SCAN on 24 metals, mostly elements, the mean coefficient near 300 K was typically 10% from the measured one, and nine in ten were within 27%, while along an axis r²SCAN and PBEsol differed by up to 7 × 10⁻⁶/K in seven metals, and by 17 in a layered one."}, "notes": ["The phonons are frozen waves at 6 special wavevectors, in supercells of up to 32 atoms, with the crystal pulled and pushed by up to 0.8%.", "The modes and the stiffness are kept as at 0 K, so above 300 K a real crystal's coefficient usually rises further than these do.", "The full quasi-harmonic approximation, which lets the crystal soften as it swells, is no surer than the first order. Here the full approximation takes each frequency as a straight line in the strain. In our test on seven cubic crystals, a fifth to a third of its rise over the first-order value came from that simplification.", "In our test, a finer set of wavevectors typically moved the Grüneisen parameter of a group of modes by under 0.1, but by up to 0.4, and its mean frequency by up to 6%.", "The listed modes are at the volume of 0 K, and their Grüneisen parameters are for pressure from all sides. A single mode's is less sure than a group's, above all at a low frequency.", "In a metal the axes are much less sure than their mean.", "Left out are defects, melting and other changes of phase, and any anharmonicity beyond the modes' shift with strain.", "A mean coefficient is over the directions, and at one temperature unless a range is named. The bulk moduli are Reuss's bound. Those at 0 and 300 K are the static lattice's at those temperatures' volumes, so they have only the softening that comes from swelling. The modes are grouped by frequency, and their Grüneisen parameters are weighted by heat capacity. Those, the thermal pressures and any compliances are at the volume of 0 K with zero-point motion, and the mean coefficient is the thermal pressure over three times the modulus there.", "Wavevectors q are in the reciprocal axes of the conventional cell."], "caution": "Some of these results are doubtful; see the notes after them.", "values": {"mean_linear_expansion_at_300_K_1e-6_per_K": 12.1, "expansion_by_axis_at_300_K_1e-6_per_K": {"a": 11.7, "b": 6.5, "c": 18.2}, "thermal_pressure_by_axis_at_300_K_MPa_per_K": {"a": 5.5, "b": 4.8, "c": 5.4}, "compliances_at_0_K_per_TPa": {"S11": 8.66, "S22": 10.2, "S33": 8.01, "S12": -5.12, "S13": -2.18, "S23": -2.64}, "mean_linear_expansion_by_temperature_1e-6_per_K": {"100 K": 7.3, "200 K": 11.1, "300 K": 12.1, "400 K": 12.6, "500 K": 12.8, "700 K": 13.0, "1000 K": null, "1300 K": null}, "mean_linear_expansion_from_300_to_1000_K_1e-6_per_K": null, "fully_quasi_harmonic_expansion_at_300_K_1e-6_per_K": 12.9, "electrons_part_of_expansion_1e-6_per_K": 0.1, "mean_gruneisen_parameter_at_300_K": 1.78, "mean_frequency_by_third_of_the_modes_cm-1": {"lowest": 114, "middle": 185, "highest": 251}, "gruneisen_parameter_by_third_of_the_modes": {"lowest": 1.5, "middle": 1.9, "highest": 1.9}, "part_of_mean_expansion_by_third_of_the_modes_1e-6_per_K": {"lowest": 3.5, "middle": 4.4, "highest": 4.1}, "thermal_pressure_at_300_K_MPa_per_K": 5.2, "zero_point_swelling_percent_of_volume": 0.52, "volume_at_300_K_Å3_per_atom": 13.46, "density_at_300_K_g_per_cm3": 8.1, "static_bulk_modulus_GPa": 146, "bulk_modulus_at_0_K_GPa": 143, "bulk_modulus_at_300_K_GPa": 138, "heat_capacity_at_constant_pressure_at_300_K_J_per_K_mol_atoms": 23.9, "specific_heat_at_300_K_J_per_g_K": 0.364, "electrons_part_of_heat_capacity_J_per_K_mol_atoms": 0.2, "calculated_wavevectors": [{"at": "q = (0, 0, 1/2)", "percent_of_zone": 12.5, "modes_as_cm-1_and_gruneisen_parameter": [[74, 1.8], [74, 1.8], [94, 1.6], [94, 1.6], [124, 1.9], [124, 1.9], [154, 1.7], [154, 1.7], [156, 2.3], [156, 2.3], [176, 1.65], [176, 1.65], [190, 2.0], [190, 2.0], [206, 2.09], [206, 2.09], [232, 2.1], [232, 2.1], [238, 2.11], [238, 2.11], [258, 1.55], [258, 1.55], [279, 1.76], [279, 1.76]]}, {"at": "q = (1/2, 0, 1/2)", "percent_of_zone": 12.5, "modes_as_cm-1_and_gruneisen_parameter": [[79, 1.9], [79, 1.9], [109, 2.3], [109, 2.3], [112, 1.0], [112, 1.0], [121, 1.8], [121, 1.8], [184, 2.12], [184, 2.12], [189, 2.0], [189, 2.0], [202, 2.09], [202, 2.09], [204, 1.82], [204, 1.82], [219, 2.24], [219, 2.24], [221, 2.06], [221, 2.06], [263, 1.71], [263, 1.71], [266, 1.87], [266, 1.87]]}, {"at": "q = (0, 1/4, 1/2)", "percent_of_zone": 25.0, "modes_as_cm-1_and_gruneisen_parameter": [[84, 0.9], [84, 0.9], [109, 1.5], [109, 1.5], [134, 2.1], [134, 2.1], [147, 1.3], [147, 1.3], [162, 1.9], [162, 1.9], [173, 1.74], [173, 1.74], [189, 2.0], [189, 2.0], [204, 2.0], [204, 2.0], [235, 1.97], [235, 1.97], [247, 2.16], [247, 2.16], [261, 1.78], [261, 1.78], [274, 1.75], [274, 1.75]]}, {"at": "q = (1/2, 1/4, 1/2)", "percent_of_zone": 25.0, "modes_as_cm-1_and_gruneisen_parameter": [[92, 1.8], [92, 1.8], [101, 1.2], [101, 1.2], [110, 1.2], [110, 1.2], [129, 1.6], [129, 1.6], [179, 1.73], [179, 1.73], [181, 1.79], [181, 1.79], [197, 2.21], [197, 2.21], [200, 2.19], [200, 2.19], [233, 2.0], [233, 2.0], [236, 2.04], [236, 2.04], [263, 1.82], [263, 1.82], [264, 1.89], [264, 1.89]]}, {"at": "q = (0, 1/2, 1/2)", "percent_of_zone": 12.5, "modes_as_cm-1_and_gruneisen_parameter": [[100, 0.6], [100, 0.6], [101, 1.6], [101, 1.6], [139, 0.8], [139, 0.8], [149, 1.8], [149, 1.8], [172, 1.62], [172, 1.62], [176, 2.12], [176, 2.12], [181, 1.74], [181, 1.74], [208, 2.3], [208, 2.3], [236, 1.77], [236, 1.77], [245, 2.0], [245, 2.0], [266, 2.01], [266, 2.01], [273, 1.8], [273, 1.8]]}, {"at": "q = (1/2, 1/2, 1/2)", "percent_of_zone": 12.5, "modes_as_cm-1_and_gruneisen_parameter": [[108, 1.2], [108, 1.2], [108, 1.2], [108, 1.2], [131, 1.5], [131, 1.5], [131, 1.5], [131, 1.5], [156, 1.5], [156, 1.5], [156, 1.5], [156, 1.5], [201, 2.05], [201, 2.05], [201, 2.05], [201, 2.05], [247, 2.18], [247, 2.18], [247, 2.18], [247, 2.18], [260, 1.83], [260, 1.83], [260, 1.83], [260, 1.83]]}]}, "measured": ["Measured: volume 13.40 Å³/atom (diffraction)."], "structure": {"cell": {"a": 5.317, "b": 3.443, "c": 5.807}, "sites": [["Ni", "4c", 0.0049, 0.25, 0.1924], ["Ge", "4c", 0.1906, 0.25, 0.5857]], "relaxed_in": "r²SCAN", "starting_structure": "a measured one from the Crystallography Open Database"}, "ground_state": {"method": "r²SCAN", "program": "dft", "energy_above_hull_meV_per_atom": 0, "magnetic_order": "none"}, "notes_on_the_results": {"notes": ["The wavevectors were chosen by the learned potentials PET-OMAD and PET-MAD, which give 13.9 and 12.5 × 10⁻⁶/K for the mean coefficient, on structures that the potentials relaxed and DFT didn't. In our tests such a set typically missed a denser one's mean coefficient by 1%, and one time in ten by 4%, and an axis by three times as much.", "By 1000 K its length along an axis has changed by over 1.7%, beyond which this first-order theory isn't trusted. At face value, and if the crystal stays solid, its mean coefficients in 10⁻⁶/K are 13.3 at 1000 K, 13.4 at 1300 K and an average of 12.9 from 300 to 1000 K, none of which is counted as a result.", "No mode at these wavevectors has a negative Grüneisen parameter.", "In DFT the crystal has no imaginary mode at the wavevectors that were calculated for these numbers, near the volume that zero-point motion gives it. The electrons are smeared by 0.25 eV, which can hide an instability that comes from states near the Fermi level. The crystal is stable throughout the zone in the learned potentials PET-OMAD, PET-MAD and PET-OMat, on structures that the potentials relaxed and DFT didn't.", "A separate calculation of its harmonic spectrum, by frozen waves, found no imaginary mode at its own wavevectors."]}, "run_times": {"this_property": ["The learned potential PET-OMAD, relaxation, and quasi-harmonic phonons in supercells (8-atom unit cell): 1.9 min on 4 vCPUs (AMD EPYC).", "The learned potential PET-MAD, relaxation, and quasi-harmonic phonons in supercells (8-atom unit cell): 2.9 min on 4 vCPUs (AMD EPYC).", "The learned potential PET-OMat, relaxation, and quasi-harmonic phonons in supercells (8-atom unit cell): 1.9 min on 4 vCPUs (AMD EPYC).", "r²SCAN single point, 24 runs (8 atoms, 840 k-points): 22 to 30 s each on 4 vCPUs (AMD EPYC), summing to 11 min.", "r²SCAN single point, 120 runs: from 13 s (16 atoms, 140 k-points) to 63 s (32 atoms, 80 k-points) on 16 vCPUs (AMD EPYC), summing to 56 min.", "Together these used 16 vCPU-hours."]}}